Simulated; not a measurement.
{"formula": "CeNbO4", "space_group": "C2/c", "property": "pair of antisites", "of": {"defect": "Ce and Nb on each other's sites", "charge": 0}, "method": {"name": "r²SCAN+U (U = 1 eV on Ce) supercell, relaxed in a fixed cell", "program": "dft", "known_error": "It wasn't checked against measurement; in our tests larger cells changed it by up to 0.52 eV, and may change it by more where the two atoms aren't neighbours or leave their sites."}, "notes": ["Only the neutral defect was calculated, though in a crystal with a gap a charged one may cost less.", "The remaining notes are on the crystal's structure and ground state.", "In our tests on UO₂, CeO₂ and CeF₃, the gap in r²SCAN+U was about 1 to 3 eV too narrow (against the measured gaps in Chen and Kaltsoyannis, J. Phys. Chem. C 126, 11426, 2022; Lukens et al., Chemical Science, 2023; and Itoh et al., Journal of Luminescence, 2009).", "r²SCAN+U can choose the wrong magnetic order, or give one to a crystal that really has none."], "caution": "The crystal's structure or ground state is in some doubt; see the notes after the results.", "values": {"energy_to_exchange_two_nearby_atoms_eV": null}, "structure": {"cell": {"a": 7.322, "b": 11.452, "c": 5.206, "beta": 131.24}, "sites": [["Ce", "4e", 0, 0.1292, 0.25], ["Nb", "4e", 0, 0.6055, 0.25], ["O", "8f", 0.1519, 0.2946, 0.6617], ["O", "8f", 0.2388, 0.4666, 0.1856]], "relaxed_in": "r²SCAN+U (U = 1 eV on Ce)", "starting_structure": "a measured one from the Crystallography Open Database"}, "ground_state": {"method": "r²SCAN+U", "program": "dft", "energy_above_hull_meV_per_atom": 0, "magnetic_order": "ferromagnetic", "kind_of_order_is_decided_in_this_method": false}, "notes_on_the_results": {"notes": ["Its energy isn't settled. It changes the moments of atoms over 5.1 Å away by up to 1.9 μB, so the supercell has left the crystal's magnetic state. It changes how the orbitals are filled over 5.1 Å away, so the supercell has left the crystal's state. In a supercell of 60 atoms that repeats every 10.2 Å, the calculation gave 2.95 eV for the exchange of Ce–Nb (3.67 Å). The cell's net moment changed by −12.00 μB. A lone swap's energy in this crystal may be very different, so nothing here counts as a value. A learned potential (PET-OMat) gave DFT its first guess.", "The remaining notes are on the crystal's structure and ground state.", "The magnetic order is undecided, since the lowest states are too close to rank with confidence.", "The gap depends on the order: in r²SCAN+U and on the same k-points, another state, with opposed spins and no net moment, has a gap that is 0.08 eV wider."]}, "run_times": {"this_property": ["The learned potential PET-OMat, relaxations of a supercell with an antisite pair (60 atoms, 4 defect positions): 2.2 min on 16 vCPUs (Intel Xeon).", "r²SCAN+U relaxation in a fixed cell, with its SCF unconverged, 4 runs (60 atoms, 2×2×2 k-mesh, spin-polarised): 5.6 to 7.2 min each on 16 vCPUs, summing to 27 min.", "r²SCAN+U relaxation in a fixed cell, 4 runs (60 atoms, 2×2×2 k-mesh, spin-polarised): from 89 min (11 steps) to 3.6 h (19 steps) on 32 vCPUs, summing to 9.2 h.", "r²SCAN+U relaxation in a fixed cell (60 atoms, 2×2×2 k-mesh, spin-polarised, 5 steps): 22 min on 16 vCPUs (AMD EPYC).", "r²SCAN+U single point, 13 runs (spin-polarised): from 39 s (12 atoms, 120 k-points) to 70 min (60 atoms, 2×2×2 k-mesh) on 16 vCPUs, summing to 7.7 h.", "r²SCAN+U single point (12 atoms, 40 k-points, spin-polarised): 28 s on 4 vCPUs (AMD EPYC).", "r²SCAN+U single point (60 atoms, 24 k-points, spin-polarised): 69 min on 32 vCPUs (Intel Xeon).", "r²SCAN+U single point, with its SCF unconverged, 2 runs (60 atoms, spin-polarised): 6.4 min (2×2×2 k-mesh) and 16 min (24 k-points) on 16 vCPUs (AMD EPYC).", "Together these used 474 vCPU-hours.", "Its runs, timed or not, include those on the perfect crystal."]}}